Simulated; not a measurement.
{"formula": "MgF2", "space_group": "P4_2/mnm", "property": "relaxed structure and ground state", "method": {"name": "r²SCAN", "program": "VASP 6.6.1", "in_general": "The crystal is relaxed with density functional theory in VASP, a plane-wave PAW code, using r²SCAN, a meta-GGA functional, with spin. DFT starts from a learned potential's guess (PET-MAD or PET-OMat) where that lies near the starting structure, and from the starting structure too where the guess goes far. A few collinear magnetic orders are tried wherever a moment survives, and the relaxation keeps the starting symmetry unless such an order lowers it. All this is at 0 K, for perfectly ordered crystals, without zero-point energy, spin–orbit coupling, a Hubbard U or long-range dispersion forces. VASP gives the energies, forces and stresses, and our own optimiser moves the atoms and the cell, with the stress corrected for the finite cutoff."}, "structure": {"cell": {"a": 4.61, "c": 3.036}, "sites": [["Mg", "2a", 0, 0, 0], ["F", "4f", 0.3029, 0.3029, 0]], "relaxed_in": "r²SCAN", "starting_structure": "a measured one from the Crystallography Open Database", "before_relaxation": {"space_group": "P4_2/mnm", "cell": {"a": 4.625, "c": 3.052}, "sites": [["Mg", "2a", 0, 0, 0], ["F", "4f", 0.303, 0.303, 0]]}}, "values": {"volume_Å3_per_atom": 10.76, "density_g_per_cm3": 3.21, "formation_energy_eV_per_atom": -3.864, "cohesive_energy_eV_per_atom": 4.99, "band_gap_eV": 8.1, "least_direct_gap_eV": 8.1, "magnetic_order": "none"}, "measured": ["Measured at an unlisted temperature: a = 4.625 Å and c = 3.052 Å (Baur, Acta Crystallographica, 1956; COD 9007434). The relaxed volume is 1.2% smaller. In the measured cell, the relaxed fractional coordinates put every atom within 0.01 Å of its measured place."], "notes_on_the_results": {"notes": ["Relaxed MgF₂: space group P4_2/mnm, 6 atoms in the primitive cell, 10.76 Å³ per atom, 3.21 g/cm³", "Neighbours: Mg has 6 F (2 at 1.98 and 4 at 1.99 Å) [MgF₆ octahedron, angles 80 to 100°]. F has 3 Mg (1 at 1.98 and 2 at 1.99 Å). The shortest Mg–Mg distance is 3.04 Å.", "Formation energy: −3.864 eV per atom, from hcp Mg (space group P6_3/mmc) and F₂ molecules.", "Cohesive energy: 4.99 eV per atom, from free atoms. The elements' own are Mg 1.71, F 0.84.", "Magnetism: no moments survive from a start with parallel spins.", "Band gap (r²SCAN): 8.10 eV, direct, at Γ."]}, "run_times": {"this_calculation": ["VASP, r²SCAN single point, 2 runs (6 atoms): 35 s (300 k-points) and 36 s (72 k-points, spin-polarised, light settings) on 4 vCPUs (AMD EPYC).", "The learned potential PET-OMat, finite-difference Hessian to precondition DFT's relaxation (6 atoms): 8 s on 4 vCPUs (Intel Xeon).", "VASP, r²SCAN relaxation (6 atoms, 72 k-points, 2 steps): 47 s on 4 vCPUs (AMD EPYC).", "VASP, r²SCAN single point with band energies (6 atoms, 128 k-points, bands at 111 k-points): 65 s on 4 vCPUs (AMD EPYC).", "Together these used 13 vCPU-minutes."]}}